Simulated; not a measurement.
{"formula": "Ba2AuIn3Al4", "space_group": "P-4m2", "property": "Bader charges", "method": {"name": "r²SCAN, with Bader's analysis of the density", "program": "our DFT code", "known_error": "In our tests on over 100 crystals, our DFT code's and VASP's mean charges of an element differed by 0.01 e in the median, and by about 0.3 e at most, in perchlorates, where our DFT code's match a calculation with all the electrons."}, "notes": ["Sites are numbered by element in the order of the structure's list, and are given only where an element's atoms differ by 0.05 e or more.", "A Bader charge is not an oxidation state: in a salt it's usually smaller, and in an alloy it also counts how the atoms share the space.", "Our own script averages the atoms' charges, and gives any maximum of the density on a bond between two like atoms of a non-metal or metalloid to those atoms.", "Electrons between the atoms, as in an electride, count as an atom's unless the density has a maximum there.", "The values leave out spin–orbit coupling."], "structure": {"cell": {"a": 4.702, "c": 11.552}, "sites": [["Ba", "2g", 0, 0.5, 0.2458], ["Au", "1a", 0, 0, 0], ["In", "1b", 0.5, 0.5, 0], ["In", "2g", 0, 0.5, 0.6366], ["Al", "1c", 0.5, 0.5, 0.5], ["Al", "1d", 0, 0, 0.5], ["Al", "2g", 0, 0.5, 0.8794]], "relaxed_in": "r²SCAN", "starting_structure": "a calculated one from the Alexandria database"}, "values": {"mean_charges_e": {"Ba": 1.22, "Au": -1.68, "In": -1.0, "Al": 0.56}, "charges_of_unlike_sites_e": {"In1": -0.74, "In2": -1.13, "Al1": 0.32, "Al2": 0.33, "Al3": 0.8}, "mean_basin_volumes_Å3": {"Ba": 27.5, "Au": 32.6, "In": 31.7, "Al": 18.2}}, "ground_state": {"method": "r²SCAN", "program": "our DFT code", "energy_above_hull_meV_per_atom": 89, "magnetic_order": "none"}, "run_times": {"this_property": ["Our DFT code, r²SCAN single point with Bader charges (10 atoms, 384 k-points): 29 s on 4 vCPUs (AMD EPYC)."]}}